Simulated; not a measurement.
{"formula": "SrHI3O9", "space_group": "P2_1/c", "property": "relaxed structure and ground state", "method": {"name": "RPBE", "program": "dft", "in_general": "The crystal is relaxed with density functional theory in a plane-wave PAW code, using RPBE, a GGA functional, with spin. DFT starts from a learned potential's guess (PET-MAD or PET-OMat) where that lies near the starting structure, and from the starting structure too where the guess goes far. A few collinear magnetic orders are tried wherever a moment survives, and the relaxation keeps the starting symmetry unless such an order lowers it. All this is at 0 K, for perfectly ordered crystals, without zero-point energy, spin–orbit coupling, a Hubbard U or long-range dispersion forces."}, "values": {"volume_Å3_per_atom": 18.11, "density_g_per_cm3": 4.02, "formation_energy_eV_per_atom": -0.692, "band_gap_eV": 3.38, "least_direct_gap_eV": 3.38, "magnetic_order": "none"}, "structure": {"cell": {"a": 7.53, "b": 17.236, "c": 7.816, "beta": 91.87}, "sites": [["Sr", "4e", 0.2242, 0.0486, 0.3531], ["H", "4e", 0.0853, 0.6313, 0.8514], ["I", "4e", 0.1462, 0.2331, 0.0246], ["I", "4e", 0.2733, 0.5221, 0.3582], ["I", "4e", 0.3944, 0.6825, 0.9021], ["O", "4e", 0.1209, 0.5093, 0.1704], ["O", "4e", 0.1231, 0.1857, 0.2348], ["O", "4e", 0.1311, 0.1653, 0.5941], ["O", "4e", 0.1886, 0.0483, 0.0107], ["O", "4e", 0.2017, 0.6094, 0.8167], ["O", "4e", 0.2447, 0.7522, 0.5071], ["O", "4e", 0.3907, 0.2254, 0.0021], ["O", "4e", 0.4737, 0.6174, 0.0714], ["O", "4e", 0.4762, 0.0249, 0.7875]], "relaxed_in": "RPBE", "starting_structure": "a calculated one from the Open Quantum Materials Database", "before_relaxation": {"space_group": "P2_1/c", "cell": {"a": 6.987, "b": 15.782, "c": 7.273, "beta": 93.35}, "sites": [["Sr", "4e", 0.2431, 0.0421, 0.3818], ["H", "4e", 0.044, 0.6308, 0.8079], ["I", "4e", 0.1469, 0.2299, 0.0326], ["I", "4e", 0.2676, 0.5269, 0.3857], ["I", "4e", 0.3812, 0.6879, 0.8569], ["O", "4e", 0.1152, 0.5178, 0.1747], ["O", "4e", 0.1366, 0.1853, 0.27], ["O", "4e", 0.1562, 0.1611, 0.6247], ["O", "4e", 0.1704, 0.0576, 0.0233], ["O", "4e", 0.1725, 0.6124, 0.7589], ["O", "4e", 0.215, 0.7399, 0.4627], ["O", "4e", 0.4126, 0.218, 0.0163], ["O", "4e", 0.4408, 0.6156, 0.046], ["O", "4e", 0.4823, 0.0265, 0.8063]]}}, "notes_on_the_results": {"notes": ["Relaxed SrHI₃O₉: space group P2_1/c, 56 atoms in the primitive cell, 18.11 Å³ per atom, 4.02 g/cm³", "Neighbours: Sr has 8 O at 2.62 to 2.86 Å. H has 1 O at 1.00 Å, and faces 1 O at 1.80 Å (O–H···O 176°). I1 and I2 have 3 O at 1.83 to 1.86 Å [IO₃ trigonal pyramid]. I3 has 4 O (3 at 1.81 to 2.02 and 1 at 2.37 Å). O1 has 1 I at 1.85 Å and 2 Sr at 2.69 and 2.81 Å. O2, O4, O8 and O9 have 1 I at 1.82 to 1.85 Å and 1 Sr at 2.62 to 2.84 Å. O3 has 1 H at 1.80 Å on another atom, 1 I at 1.84 Å and 1 Sr at 2.86 Å. O5 has 1 H at 1.00 Å, 1 I at 2.02 Å and 1 Sr at 2.74 Å. O6 has 1 I at 1.81 Å. O7 has 2 I at 1.86 and 2.37 Å (126° apart).", "DFT ends in this structure from a learned potential's guess, which lay near the starting structure.", "Formation energy: −0.692 eV per atom, from fcc Sr (space group Fm-3m, ferromagnetic in RPBE, unlike the real metal), H₂ molecules, solid I₂ (space group Cmce) and O₂ molecules.", "Magnetism: no moments survive from a start with parallel spins.", "Band gap (RPBE): 3.38 eV, direct, at the zone-boundary point k = (0.5, 0, 0). Here k is in the reciprocal axes of the conventional cell."]}, "run_times": {"this_calculation": ["The learned potential PET-MAD, first guess at the structure, which DFT may not use (56 atoms): 27 s on 4 vCPUs (AMD EPYC).", "RPBE single point, 2 runs (56 atoms): 16 s (12 k-points, spin-polarised) and 38 s (48 k-points) on 16 vCPUs.", "RPBE relaxation, 2 runs (56 atoms, 12 k-points): 11 s (2 steps) and 33 s (14 steps) on 16 vCPUs (AMD EPYC).", "RPBE single point with band energies, 2 runs (56 atoms, 12 k-points): 19 s (bands at 24 k-points) and 27 s (bands at 44 k-points) on 16 vCPUs (AMD EPYC).", "Together these used 40 vCPU-minutes."]}}